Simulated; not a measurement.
{"formula": "VPd6Au2", "space_group": "P-62m", "property": "magnetic ground state among collinear orders", "method": {"name": "r²SCAN", "program": "dft", "known_error": "On metals of V to Ni other than oxides and halides in our tests, it told rightly whether a magnet has a net moment or is an antiferromagnet in 82 of 96, made strong magnets' net moments 14% too large on average, and gave moments to 13 of 22 that have no magnetic order. Its competing phases and elements may have used any of our builds. Put on one zero, their energies agreed within 0.13 meV per atom in nine of ten, but about one magnetic run in fifty ended in another state."}, "notes": ["The moments are spins alone, and a site's is that within a sphere whose radius is about 0.4 of its atom's shortest bond.", "A label such as Pd1 counts that element's sites, in the structure's order.", "The values with spin–orbit coupling rest on a further run, with no atom moved and the spins started along c. All the others leave it out.", "Plain r²SCAN's moments in the antiferromagnetic metals that we tested were about right where the measured ones are large, but 1 to 2 μB too high where those are about 2 μB or less. Plain r²SCAN also gives moments, small or large, to many metals that have no magnetic order."], "caution": "Some of these results are doubtful; see the notes after them.", "values": {"magnetic_order": "antiferromagnetic", "kind_of_order_is_decided_in_this_method": true, "net_moment_μB_per_formula_unit": 0.0, "site_moments_μB": {"V": [0.9, -0.9], "Pd1": [0.03, -0.03]}, "with_spin_orbit": {"sizes_of_spin_moments_μB": {"V": 0.94}}, "without_it_on_the_same_k_points": {"sizes_of_spin_moments_μB": {"V": 0.95}}, "list_of_orders": [{"order": "the ground state's order (spins opposed in all of the V–V pairs at 2.80 Å and none at 7.57 Å)", "energy_meV_per_magnetic_atom": -22}, {"order": "spins opposed in all of the V–V pairs at 2.80 Å and 1/3 at 7.57 Å", "energy_meV_per_magnetic_atom": -12.9}, {"order": "spins opposed in all of the V–V pairs at 2.80 Å and 2/3 at 7.57 Å", "energy_meV_per_magnetic_atom": -7.5}, {"order": "no moments", "energy_meV_per_magnetic_atom": 0}]}, "structure": {"cell": {"a": 7.598, "c": 2.784}, "sites": [["V", "1a", 0, 0, 0], ["Pd", "3f", 0.3435, 0, 0], ["Pd", "3g", 0.7155, 0, 0.5], ["Au", "2d", "1/3", "2/3", 0.5]], "relaxed_in": "r²SCAN", "starting_structure": "a calculated one from the Alexandria database"}, "ground_state": {"method": "r²SCAN", "program": "dft", "energy_above_hull_meV_per_atom": 13}, "notes_on_the_results": {"notes": ["By their coarse meshes of k-points, the list's energies can be several meV off.", "Spins are opposed in all of the V–V pairs at 2.78 Å. The spins form alternating (001) layers, 2.8 Å apart. Only some starts reach its moments, and DFT often gives such a metal moments that the real one lacks, so this one's may not be real.", "This is the lowest state found from eight collinear starts. The list's distances and energies, per V, are from rougher runs with fewer k-points, on the structure relaxed from parallel spins. With the two compared states relaxed and with the full k-points, this state lies 22 meV per V below the state without moments."]}}